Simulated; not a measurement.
{"formula": "Mg3WO6", "space_group": "R-3", "property": "point defect", "of": {"defect": "W vacancy", "site": ["W", "3b", 0, 0, 0.5]}, "method": {"name": "HSE06 supercell at one k-point, with the atoms held where r²SCAN left them after a search in PBEsol, and corrected for its size", "program": "VASP 6.6.1, with our DFT code for the band gap and the permittivities, and pydefect 0.10.1 for the correction"}, "notes": ["The remaining notes are on the crystal's structure and ground state.", "In a wide-gap oxide of Ti, V, Nb, Ta, Mo or W, the gap in r²SCAN is typically 0 to 15% below the measured edge of absorption, by our tests.", "With spin–orbit coupling a gap in r²SCAN is usually too narrow, so it needn't be nearer the real one than the gap without."], "caution": "Some of these results are doubtful; see the notes after them.", "structure": {"cell": {"a": 8.619, "c": 10.155}, "sites": [["Mg", "18f", 0.0423, 0.2698, 0.2075], ["W", "3a", 0, 0, 0], ["W", "3b", 0, 0, 0.5], ["O", "18f", 0.0211, 0.1862, 0.8859], ["O", "18f", 0.0248, 0.1979, 0.3974]], "relaxed_in": "r²SCAN", "starting_structure": "a calculated one from the Alexandria database"}, "values": {"host_band_gap_eV": 4.81, "stable_charges": null, "transition_levels": [{"charges": "+4/+3", "above_valence_band_eV": 1.22, "below_conduction_band_eV": 3.59}, {"charges": "+3/-2", "above_valence_band_eV": null, "below_conduction_band_eV": null}, {"charges": "-2/-5", "above_valence_band_eV": 3.35, "below_conduction_band_eV": 1.46}, {"charges": "-5/-6", "above_valence_band_eV": null, "below_conduction_band_eV": null}]}, "ground_state": {"method": "r²SCAN", "program": "our DFT code", "energy_above_hull_meV_per_atom": 33, "magnetic_order": "none"}, "notes_on_the_results": {"notes": ["Charges from +4 to −6 were calculated, in a supercell of 80 atoms whose images lie 10.2 Å apart. There, at one mean-value k-point, away from Γ, VASP relaxed 89 defect structures with PBEsol, and then, with r²SCAN, the best at each charge that the defect held. A relaxation stops, often at its first step in the second functional, once it is predicted to gain under 4 meV more in the first or 8 meV in the second, and that gain is counted. One that runs out of steps may have up to 50 meV left. The size correction (after Kumagai and Oba) uses a static permittivity of 15 to 22 by axis. Of two sites it is on the one that is lowest in PBEsol at a charge of −6. Its other charges were started only there, and on another site its levels may differ.", "VASP then ran HSE06 on eleven of the defect's structures and on the perfect cell, with the atoms held. Those are the states that were stable in r²SCAN or might become so, and the hybrid hasn't tested any other charge. The valence-band top is the perfect cell's highest level, moved by r²SCAN's step from its k-point to the true top, and the gap of 4.8 eV is HSE06's by our DFT code. These values leave out spin–orbit coupling, which narrows the ground state's gap by 0.10 eV.", "The study in r²SCAN has these doubts. The closed shell at a charge of +2 came out unstable beside a stable open one, from whose structure it wasn't started. So a lower form or spin of it may have been missed, and its energy and levels aren't settled. The closed shell at a charge of 0 came out unstable beside a stable open one, from whose structure it wasn't started. So a lower form or spin of it may have been missed, and its energy and levels aren't settled. The hybrid ran only on its structures, so a level beside a charge of +2 and 0 isn't settled here either.", "A hybrid can put a charge's structures and spins in another order than r²SCAN does, and tends to favour bonds between anions. So any other one that r²SCAN had relaxed was to be repeated too, if by r²SCAN's differences of energy it would come within 0.2 eV of being stable in HSE06, or within 0.8 eV where it has more such bonds than r²SCAN's choice. That added one run, at a charge of −4, but that changes none of the stable states.", "As the Fermi level rises through the gap, the defect's charge seems to go from +4 to +3, then −2, then −5, then −6. (+4/+3) lies 1.22 eV above the valence-band top and 3.59 eV below the conduction-band bottom. (+3/−2) isn't settled, and came out 1.96 eV above the valence-band top and 2.85 eV below the conduction-band bottom. It takes more than one electron at once (negative U), and there the charge +2 lies 0.84 eV higher, +1 lies 0.19 eV higher, 0 lies 1.00 eV higher and −1 lies 0.23 eV higher. (−2/−5) lies 3.35 eV above the valence-band top and 1.46 eV below the conduction-band bottom. It takes more than one electron at once, but there the charge −3 lies 0.05 eV higher and −4 lies 0.03 eV higher, so near that a negative U isn't shown.", "At a charge of −6, one Mg atom nearby moves 3.2 Å, into the empty site, and then has 6 O at 2.03 to 2.12 Å. At a charge of −5, with one unpaired electron and 83% of the atoms' spin on one O, one Mg atom nearby moves 3.3 Å, into the empty site, and then has 6 O at 2.02 to 2.10 Å. At a charge of −2, one O atom nearby moves 1.5 Å, and then has 2 O at 1.47 Å. At a charge of +3, with one unpaired electron and 96% of the atoms' spin on six O, one O atom nearby moves 1.7 Å, and then has 2 O at 1.39 to 1.42 Å, while one other O atom moves 1.7 Å, and 6 atoms have between them formed 4 O–O bonds of 1.39 to 1.42 Å. At a charge of +4, with two unpaired electrons and 97% of the atoms' spin on six O, one O atom nearby moves 1.9 Å, and then has 2 O at 1.32 to 1.38 Å, while one other O atom moves 1.7 Å, and 6 atoms have between them formed 4 O–O bonds of 1.32 to 1.38 Å.", "At a charge of +1, HSE06 leaves a force of 1.1 eV/Å, net of any in the perfect cell, on an atom of a localised state that misses being stable by 0.19 eV, so that state might gain up to some tenths of an eV by relaxing.", "At a charge of −4 or above, the vacancy's holes can bond the anions around it in many ways. So further starting structures brought those anions together, or moved one towards the empty site. The most promising new structures, if any, were also relaxed in r²SCAN, and count where it finds them clearly lower. A still lower one isn't ruled out. At a charge of −6 the correction for the cell's size is 6.2 eV. It takes the charge as a point, and hasn't been tested here at so high a charge, so what rests on that state is less sure than usual.", "Each charge's spin was chosen at a k-point that splits degenerate levels, and in PBEsol unless another came close there, so a higher one may be the true one. At a charge of −6 and −5 it has in effect become Mg on W's site beside a vacancy of Mg. No barrier to that change was calculated, so a plain vacancy may persist, with other levels. Only the nearest neighbours are listed, so longer bonds may be left out.", "In the study in r²SCAN, the last hole at a charge of +4 is bound hardly more deeply, if at all, than one that traps itself in the perfect crystal, which gains 1.02 eV with its self-interaction avoided. So it may belong or pass to the host, and that charge may not be stable. In the study in r²SCAN, the last electron at a charge of −6 is bound hardly more deeply, if at all, than one that traps itself in the perfect crystal, which gains 0.83 eV with its self-interaction avoided. So it may belong or pass to the host, and that charge may not be stable. In such a compound of W, HSE06's gap may be too wide as well as too narrow, and the levels' depths err with it.", "At one or more charges, the potentials at the distant atoms, on which the correction for the supercell's size is aligned, disagree among themselves. So that correction is unusually uncertain there, and the values that it's likeliest to spoil aren't given."], "on_the_method": {"known_error": "This sort of defect wasn't checked systematically, but donors' levels deeper than 0.1 eV were 0.3 eV from measured ones on average, and anion vacancies' 0.5 eV."}}, "run_times": {"this_property": ["Our DFT code, r²SCAN single point (20 atoms, 54 k-points): 12 s on 4 vCPUs (AMD EPYC).", "Our DFT code, HSE06 single point with band energies (20 atoms, 3×3×3 k-mesh, bands at 5 k-points): 60 s on 16 vCPUs (AMD EPYC).", "Our DFT code, r²SCAN single point with band energies (20 atoms, 108 k-points, bands at 4 k-points): 12 s on 4 vCPUs (AMD EPYC).", "Our DFT code, r²SCAN DFPT Γ-point phonons, permittivity and Born charges with their ground state (20 atoms, 54 k-points, further k-points of its own for the field's response): 34 s on 16 vCPUs (AMD EPYC).", "pydefect, finite-size charge corrections, 105 runs: 2 to 4 s each on 4 vCPUs, summing to 4.1 min.", "Its runs, timed or not, include those on the perfect crystal, and the semilocal search for the defect's structures."]}}